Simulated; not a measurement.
{"formula": "Mg3Rh2AgIn3", "space_group": "P-62m", "property": "Bader charges", "method": {"name": "r²SCAN, with Bader's analysis of the density", "program": "our DFT code", "known_error": "In our tests on over 100 crystals, our DFT code's and VASP's mean charges of an element differed by 0.01 e in the median, and by about 0.3 e at most, in perchlorates, where our DFT code's match a calculation with all the electrons."}, "notes": ["A Bader charge is not an oxidation state: in a salt it's usually smaller, and in an alloy it also counts how the atoms share the space.", "Our own script averages the atoms' charges, and gives any maximum of the density on a bond between two like atoms of a non-metal or metalloid to those atoms.", "Electrons between the atoms, as in an electride, count as an atom's unless the density has a maximum there."], "values": {"mean_charges_e": {"Mg": 1.55, "Rh": -1.33, "Ag": -1.69, "In": -0.1}, "mean_basin_volumes_Å3": {"Mg": 6.1, "Rh": 24.2, "Ag": 28.7, "In": 22.5}}, "structure": {"cell": {"a": 7.669, "c": 3.199}, "sites": [["Mg", "3f", 0.2914, 0, 0], ["Rh", "2c", "1/3", "2/3", 0], ["Ag", "1b", 0, 0, 0.5], ["In", "3g", 0.6174, 0, 0.5]], "relaxed_in": "r²SCAN", "starting_structure": "a calculated one from the Alexandria database"}, "ground_state": {"method": "r²SCAN", "program": "our DFT code", "energy_above_hull_meV_per_atom": 82, "magnetic_order": "none"}, "run_times": {"this_property": ["Our DFT code, r²SCAN single point with Bader charges (9 atoms, 784 k-points): 33 s on 4 vCPUs (AMD EPYC)."]}}